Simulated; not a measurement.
{"formula": "C10H10CoN4O4", "space_group": "P2_1/c", "property": "effective masses", "method": {"name": "r²SCAN+rVV10 without spin–orbit coupling or phonons, as the bare bands' conductivity masses, averaged over each edge's carriers at 300 K", "program": "The DFT code and BoltzTraP2 26.3.1", "known_error": "We have no test on magnets or on bands as narrow as its electrons' and holes', whose masses depend strongly on the functional, and whose real carriers often hop as small polarons."}, "notes": ["A carrier's mass is the harmonic mean over directions.", "The distance to the next band is the least at one k-point, among the states within 0.1 eV of the edge.", "A density-of-states mass is that of one band with both spins which would hold as many carriers.", "The moments are held in their order, which a real crystal may have lost at 300 K. Another order, even of nearly the same energy, can halve or double a heavy mass.", "Values are capped at 50 mₑ. A heavier mass is only rough, and the interpolation's noise can make it far too light.", "Coordinates of k are in the reciprocal axes of the conventional cell.", "The remaining notes are on the crystal's structure and ground state.", "Without a U, the gap in r²SCAN+rVV10 of a compound with moments on an open d shell can be several times too narrow.", "r²SCAN+rVV10 can choose the wrong magnetic order, or give one to a crystal that really has none."], "caution": "Some of these results are doubtful; see the notes after them.", "values": {"electron_mass_mₑ": 11, "electron_masses_by_direction_mₑ": {"along b": 3.8, "along c": "over 50", "normal to the bc plane": "over 50"}, "electron_mass_within_layers_mₑ": 7.5, "electron_density_of_states_mass_mₑ": 8.2, "effective_density_of_conduction_states_at_300_K_per_cm3": 5.9e+20, "conduction_bottom_at": "zone-boundary point k = (0.5, 0, 0)", "distance_to_the_next_conduction_band_of_its_spin_eV": 0.0, "distance_to_the_conduction_bottom_of_the_other_spin_eV": 1.78, "hole_mass_mₑ": 31, "hole_masses_by_direction_mₑ": {"along b": 12, "at 12° from a": "over 50", "at 12° from the normal to the ab plane": "over 50"}, "hole_mass_within_layers_mₑ": 23, "hole_density_of_states_mass_mₑ": 13, "effective_density_of_valence_states_at_300_K_per_cm3": 1.2e+21, "valence_top_at": "zone-boundary point k = (0, 0.5, 0)", "distance_to_the_next_valence_band_of_its_spin_eV": 0.0, "distance_to_the_valence_top_of_the_other_spin_eV": 0.54}, "structure": {"cell": {"a": 8.166, "b": 4.998, "c": 14.157, "beta": 122.14}, "sites": [["Co", "2a", 0, 0, 0], ["C", "4e", 0.0749, 0.0131, 0.6481], ["C", "4e", 0.2067, 0.1508, 0.7606], ["C", "4e", 0.388, 0.2331, 0.556], ["C", "4e", 0.4183, 0.7144, 0.3901], ["C", "4e", 0.4369, 0.6, 0.6476], ["O", "4e", 0.046, 0.6641, 0.9289], ["O", "4e", 0.0868, 0.7359, 0.1421], ["N", "4e", 0.2984, 0.0687, 0.0799], ["N", "4e", 0.3899, 0.0188, 0.8324], ["H", "4e", 0.1269, 0.1562, 0.803], ["H", "4e", 0.2328, 0.1442, 0.246], ["H", "4e", 0.2995, 0.688, 0.8885], ["H", "4e", 0.3051, 0.0672, 0.504], ["H", "4e", 0.4179, 0.7801, 0.6824]], "relaxed_in": "r²SCAN+rVV10", "starting_structure": "a measured one from the Crystallography Open Database"}, "ground_state": {"method": "r²SCAN+rVV10", "program": "dft", "energy_above_hull_meV_per_atom": 186, "magnetic_order": "ferromagnetic", "kind_of_order_is_decided_in_this_method": false}, "notes_on_the_results": {"notes": ["Electrons, whose edge lies at the zone-boundary point k = (0.5, 0, 0): 3.76 mₑ along b, 130 along c and 2200 normal to the bc plane, with a harmonic mean of 11.0. Within the layers the mass runs from 3.76 mₑ along b to 660 at 22° from the normal to the bc plane, with a harmonic mean of 7.48, or 7.00 with the heavier counted as 50. Their density-of-states mass, that of one band with both spins which would hold as many carriers as all their valleys do, is 8.24 mₑ. At the edge's own wavevector, the next band of its spin lies 0.02 eV higher. Among the states within 0.1 eV of the edge, that vertical distance falls to zero. The other spin's edge lies about 1.78 eV higher.", "Holes, whose edge lies at the zone-boundary point k = (0, 0.5, 0): 12.4 mₑ along b, 81 at 12° from a and 380 at 12° from the normal to the ab plane, with a harmonic mean of 31.4. Within the layers the mass runs from 12.4 mₑ along b to 120 at 22° from the normal to the bc plane, with a harmonic mean of 22.6, or 19.9 with the heavier counted as 50. Their density-of-states mass, that of one band with both spins which would hold as many carriers as all their valleys do, is 13.1 mₑ. Two bands of one spin meet at the edge. The other spin's edge lies about 0.54 eV lower.", "HSE06 puts the conduction bottom at Γ, so the electrons' masses may differ from these.", "HSE06 puts the valence top at zone-boundary point k = (0.5, 0.5, −0.5), so the holes' masses may differ from these.", "The gap of these bands, 1.67 eV, is well under HSE06's, 4.46, but HSE06 can overstate the gaps of such compounds, so either may be the nearer.", "The remaining notes are on the crystal's structure and ground state.", "Its volume ends 5% smaller than in the measured structure from which it began. The calculation leaves out thermal and zero-point expansion.", "The magnetic order is undecided, since the lowest states are too close to rank with confidence."]}, "run_times": {"this_property": ["r²SCAN+rVV10 single point with band energies, 4 runs (58 atoms, 96 k-points, spin-polarised): from 65 s (bands at 39 k-points) to 2.6 min (bands at 320 k-points) on 16 vCPUs (AMD EPYC), summing to 8.0 min.", "BoltzTraP2, band interpolation and Boltzmann transport (58 atoms, 6 bands, 149 irreducible k-points): 2 s on 4 vCPUs (AMD EPYC).", "Together these used 2.1 vCPU-hours."]}}